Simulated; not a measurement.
{"formula": "ZnO", "space_group": "P6_3mc", "property": "sound speeds, the Debye temperature, and rough estimates of the thermal conductivity", "method": {"name": "Christoffel's equation for sound, starting from the crystal as relaxed in vdW-DF3-opt2", "program": "VASP 6.6.1", "run_in": "vdW-DF3-opt2", "by_quantity": ["Debye temperature, longitudinal speed of sound, transverse speed of sound: vdW-DF3-opt2, from the elastic constants"], "in_general": "The elastic constants, from strained cells in the ground state's own method, give the speeds and the Debye temperature. Cahill's model gives the conductivity of a glass, and Slack's formula a rough one for the crystal, with no scattering calculated and the anharmonicity guessed from Poisson's ratio. In our test on 51 measured crystals, with r²SCAN's elastic constants, Slack's was typically off by a factor of 2.6, either way. The ground state's own program gives the stresses. Our own scripts fit the elastic constants to them, and apply the published formulas."}, "values": {"longitudinal_sound_speed_of_a_polycrystal_in_km/s": 5.85, "shear_sound_speed_of_a_polycrystal_in_km/s": 2.69, "Debye_mean_of_the_sound_speeds_in_km/s": 3.03, "highest_sound_speed_in_any_direction_in_km/s": 6.14, "lowest_sound_speed_in_any_direction_in_km/s": 2.53, "acoustic_impedance_of_a_polycrystal_in_MRayl": 32.9, "Debye_temperature_from_the_elastic_constants_in_K": 393, "least_lattice_thermal_conductivity_at_300_K_by_Cahill's_model_in_W/(m_K)": 1.02, "lattice_thermal_conductivity_at_300_K_by_Slack's_formula_in_W/(m_K)": 4.3}, "structure": {"cell": {"a": 3.249, "c": 5.254}, "sites": [["Zn", "2b", "1/3", "2/3", 0], ["O", "2b", "1/3", "2/3", 0.3784]], "relaxed_in": "vdW-DF3-opt2", "starting_structure": "a measured one from the Crystallography Open Database"}, "notes_on_the_results": {"notes": ["Sound, from the elastic constants by VASP's vdW-DF3-opt2: in a polycrystal 5.85 km/s lengthwise and 2.69 in shear, from a bulk modulus of 138 GPa, a shear modulus of 40.8 GPa and a density of 5.63 g/cm³. Its acoustic impedance is 32.9 MRayl.", "The three waves' speeds in km/s are 5.90, 2.65 and 2.53 along a; 6.14, 2.53 and 2.53 along c. Over all directions they range from 2.53 to 6.14.", "Debye temperature: 393 K, from a mean speed of 3.03 km/s, which is over the single crystal's directions and weights the slowest waves most.", "Cahill's model gives 1.02 W/(m K) at 300 K for the conductivity that its lattice would have as a glass, which is roughly the least that it could have.", "Slack's formula gives 4.3 W/(m K) at 300 K, for 4 atoms in the primitive cell and a Grüneisen parameter of 2.27, which is only guessed from Poisson's ratio, 0.37. No scattering of phonons was calculated."]}, "run_times": {"this_calculation": ["The learned potential PET-OMat, finite-difference Hessian to precondition DFT's relaxation, 4 runs (4 atoms): 7 to 10 s each on 4 vCPUs (AMD EPYC), summing to 35 s.", "VASP, vdW-DF3-opt2 relaxation in a fixed cell for the elastic constants, 4 runs (4 atoms, 1,352 k-points): from 32 s (2 steps) to 2.7 min (3 steps) on 16 vCPUs (AMD EPYC), summing to 6.5 min.", "Together these used 1.8 vCPU-hours."]}}